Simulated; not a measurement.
{"formula": "GdPdBi", "space_group": "F-43m", "property": "the elastic constants, and the bulk, shear and Young's moduli, in a hybrid", "method": {"name": "small strains in a hybrid, starting from the crystal as relaxed in HSEsol", "program": "dft", "run_in": "HSEsol", "in_general": "The crystal is strained slightly along each independent direction, in the hybrid that relaxed it and its own magnetic order. Each cell's atoms are relaxed on a coarse k-mesh, and r²SCAN's change of stress on a fine one corrects for that, except in a magnetic or correlated insulator, or where a strain nearly closes r²SCAN's gap. The moduli are Hill's means at 0 K. The DFT code relaxes the crystal and each strained cell's atoms, and gives the stresses. Our own scripts combine them and fit the constants.", "caveats": ["Those differ slightly, which adds to the error of any difference between the runs, and can by itself fail a check."]}, "values": {"bulk_modulus_in_GPa": 92, "shear_modulus_in_GPa": 46, "Young's_modulus_in_GPa": 118}, "structure": {"cell": {"a": 6.651}, "sites": [["Gd", "4a", 0, 0, 0], ["Pd", "4c", 0.25, 0.25, 0.25], ["Bi", "4b", 0.5, 0.5, 0.5]], "relaxed_in": "HSEsol", "starting_structure": "a calculated one from the Materials Project"}, "notes_on_the_results": {"notes": ["The DFT code strained the relaxed crystal in HSEsol. Its largest moment is 7.06 μB. Its stresses are corrected for a coarse k-mesh by runs of r²SCAN.", "Elastic constants in GPa (atoms relaxed under strains of about 1%, averaged over magnetic domains): C₁₁ = 151, C₁₂ = 62.0, C₄₄ = 46.7.", "A polycrystal, by Hill's mean: bulk modulus 91.8 GPa, shear modulus 45.9 GPa, Young's modulus 118 GPa, Poisson's ratio 0.29.", "Held at the hybrid's lattice and not its own, and with its atoms relaxed, r²SCAN gives a bulk modulus of 98.9 GPa and a shear modulus of 44.3 GPa."], "on_the_method": {"caveats": ["The DFT code strained the relaxed crystal in HSEsol. Its largest moment is 7.06 μB. Its stresses are corrected for a coarse k-mesh by runs of r²SCAN."]}}, "run_times": {"this_calculation": ["r²SCAN relaxation in a fixed cell for the elastic constants, 5 runs (6 atoms, 15×15×15 k-mesh, spin-polarised): from 55 s (1 step) to 11 min (3 steps) on 16 vCPUs, summing to 27 min.", "HSEsol relaxation in a fixed cell for the elastic constants, 5 runs (6 atoms, 64 k-points, spin-polarised): from 1.9 min (1 step) to 12 min (3 steps) on 16 vCPUs, summing to 28 min.", "r²SCAN single point for the elastic constants, 5 runs (6 atoms, 64 k-points, spin-polarised): 6 to 8 s each on 4 vCPUs (AMD EPYC), summing to 38 s.", "r²SCAN single point for the elastic constants, 5 runs (6 atoms, 15×15×15 k-mesh, spin-polarised): 44 s to 2.7 min each on 16 vCPUs, summing to 9.4 min.", "Together these used 17 vCPU-hours."]}}